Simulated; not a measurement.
{"formula": "CrFeNi2", "space_group": "P4/mmm", "property": "plasma frequency and Fermi velocity", "method": {"name": "r²SCAN", "program": "The DFT code and BoltzTraP2 26.3.1", "known_error": "In our tests on 28 metals, its plasma frequencies missed the measured ones by 13% in the median and were mostly too high, most of all in the magnets Fe and FeSn, at 1.7 and 2.6 times the measured."}, "notes": ["BoltzTraP2 interpolated the bands from 4914 irreducible k-points. The sums over the Fermi surface are at 300 K, without spin–orbit coupling. The plasma frequency is Drude's, unscreened. All electrons are taken to have one mean free path λ, which isn't calculated. Correlations that make electrons heavier are left out.", "These are the figures of the magnetic order that is given, and can change much with that order.", "The remaining notes are on the crystal's structure and ground state.", "r²SCAN puts the magnetic metals Cr, Fe and Co too low in energy beside many of their compounds, so one that has been made can seem unstable, most of all where that element is among its competing phases.", "r²SCAN can give a metal moments that are too large, or that the real one lacks, and can choose the wrong order."], "caution": "The crystal's structure or ground state is in some doubt; see the notes after the results.", "values": {"plasma_frequency_eV": 3.57, "rms_fermi_velocity_1e5_m_per_s": 3.11, "resistivity_times_mean_free_path_1e-16_ohm_m2": 13.2, "lowest_plasma_frequency_eV": 2.28, "highest_plasma_frequency_eV": 4.06, "resistivity_times_mean_free_path_along_best_axis_1e-16_ohm_m2": 10.3, "resistivity_times_mean_free_path_along_worst_axis_1e-16_ohm_m2": 29.7}, "structure": {"cell": {"a": 2.508, "c": 7.24}, "sites": [["Cr", "1a", 0, 0, 0], ["Fe", "1b", 0, 0, 0.5], ["Ni", "2h", 0.5, 0.5, 0.2559]], "relaxed_in": "r²SCAN", "starting_structure": "a calculated one from the Alexandria database"}, "ground_state": {"method": "r²SCAN", "program": "dft", "energy_above_hull_meV_per_atom": 61, "magnetic_order": "antiferromagnetic"}, "notes_on_the_results": {"notes": ["The plasma frequency is 4.06 eV in the ab plane and 2.28 along c, with a root mean square of 3.57. On their own k-mesh, these sums have 0.57 states per eV and atom at the Fermi level.", "The resistivity times λ is 10.3 × 10⁻¹⁶ Ω m² in the ab plane and 29.7 along c, with a harmonic mean of 13.2.", "The remaining notes are on the crystal's structure and ground state.", "In its magnetic order, a distortion shifts atoms by up to 0.05 Å, which is averaged out in the structure that is given."]}, "run_times": {"this_property": ["r²SCAN single point with band energies, 39 runs (16 atoms, 484 k-points, spin-polarised): from 34 s to 1.9 min (both of those: bands at 289 k-points) on 16 vCPUs, summing to 47 min.", "BoltzTraP2, band interpolation and Boltzmann transport, 5 runs (16 atoms, 28 bands): from 4 s (56 irreducible k-points) to 28 s (1,805 irreducible k-points) on 4 vCPUs (AMD EPYC), summing to 52 s.", "BoltzTraP2, band interpolation and Boltzmann transport (16 atoms, 28 bands, 4,914 irreducible k-points): 2.0 min on 32 vCPUs (AMD EPYC).", "Together these used 14 vCPU-hours."]}}